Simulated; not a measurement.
{"formula": "BaAgSb", "space_group": "P6_3/mmc", "property": "vacancy", "of": {"defect": "Ag vacancy", "charge": 0}, "method": {"name": "r²SCAN+rVV10 supercell, relaxed in a fixed cell", "program": "dft", "known_error": "In 25 pure metals the vacancy's energy was 0.3 eV from the measured one on average and up to 1.1 eV off, and five vacancies other than O's in compounds with a gap were 0.2 to 1.1 eV too low; no alloy or metallic compound was checked, and of magnetic compounds only two oxides, whose O vacancies were 0.3 and 0.9 eV too high."}, "notes": ["It is in a supercell of 60 atoms that repeats every 12.5 Å.", "In the compound the chemical potential of Ag is at most its element's, and wherever it is lower, the vacancy costs less by as much.", "This functional tends to spread holes that may really be localised, with a distortion and a deep level, and no starting structure was made to localise a single one.", "Only the neutral defect was calculated, though in a crystal with a gap a charged one may cost less.", "The values leave out spin–orbit coupling.", "The remaining notes are on the crystal's structure and ground state.", "With spin–orbit coupling a gap in r²SCAN+rVV10 is usually too narrow, so it needn't be nearer the real one than the gap without."], "caution": "Some of these results are doubtful; see the notes after them.", "values": {"formation_energy_with_its_atom_put_in_its_element_eV": 0.22, "the_same_with_no_atom_moved_eV": 0.32, "element_as": "fcc Ag (space group Fm-3m)", "change_of_net_moment_muB": null}, "structure": {"cell": {"a": 4.843, "c": 9.202}, "sites": [["Ba", "2a", 0, 0, 0], ["Ag", "2c", "1/3", "2/3", 0.25], ["Sb", "2d", "1/3", "2/3", 0.75]], "relaxed_in": "r²SCAN+rVV10", "starting_structure": "a calculated one from the Materials Project"}, "ground_state": {"method": "r²SCAN+rVV10", "program": "dft", "energy_above_hull_meV_per_atom": 0, "magnetic_order": "none"}, "notes_on_the_results": {"notes": ["Relaxing moves the nearest atoms: 3 Sb by 0.02 Å outwards.", "It has no moment in this cell, where both spins share an odd number of electrons equally, though a lone vacancy would have at least one unpaired. The crystal's gap in r²SCAN+rVV10 is 0.26 eV, and the vacancy leaves 1.0 holes in the valence band or near it. Electrons or holes crowd the band of so small a cell, and an estimate of that, 0.30 eV, has been taken off the energy. Even so, the vacancy's energy can lie 0.5 eV from a lone one's.", "A learned potential (PET-OMat) gave DFT its first guess, and found no other low minimum by pushing the atoms around this vacancy.", "The remaining notes are on the crystal's structure and ground state.", "In r²SCAN+rVV10, a gap as narrow as this crystal's is often half the real one, or less."]}, "run_times": {"this_property": ["The learned potential PET-OMat, relaxations of a supercell with a vacancy (59 atoms, 1 defect position): 31 s on 16 vCPUs (AMD EPYC).", "r²SCAN+rVV10 relaxation in a fixed cell, 2 runs (9 k-points, 4 steps): 44 s (60 atoms) and 46 s (59 atoms) on 16 vCPUs (AMD EPYC).", "r²SCAN+rVV10 single point, 4 runs (59 atoms): from 35 s (9 k-points) to 77 s (3×3×3 k-mesh) on 16 vCPUs (AMD EPYC), summing to 4.0 min.", "r²SCAN+rVV10 single point, 2 runs (6 atoms): 9 s (90 k-points) and 16 s (270 k-points) on 4 vCPUs (AMD EPYC).", "Together these used 97 vCPU-minutes.", "Its runs, timed or not, include those on the perfect crystal, but not any shared ones behind its element's energy."]}}